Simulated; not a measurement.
{"material": "amorphous SiO₂/largely crystalline HfO₂ with an oxide layer of 50% Ca and 50% Ce, at 10.9×10¹⁴ cations/cm²", "family": "thinner and thicker dipole layers between amorphous silica and largely crystalline hafnia", "design": {"dopant": "Ca", "codopant": "Ce", "share": 50, "cations": 12}, "added_cations_1e14_per_cm2": {"Ca": 5.44, "Ce": 5.44}, "method": "Learned potentials made this structure. NEP89 quenched the two films, and PET-MAD relaxed them, and then, with every mass set to 25 u, melted the middle of the stack at 5000 K, held it at 3200 K for 4.5 ps, cooled it to 1400 K in 9 ps and then to 100 K, and relaxed it. r²SCAN at 500 eV (PAW, Γ point, dipole correction) then relaxed it for up to 12 steps, towards 0.12 eV/Å. Atoms tagged 0 stayed where the potentials put them, and those tagged 2 moved as one body. The undoped stacks' and crystalline oxides' values were calculated beforehand in the DFT code, with the same PAW files. A threshold shift is the vacuum step of a blank, which is the same stack with a layer of HfO₂, less this stack's. The blank's layer has as many cations as this one. What HSE06 adds to the blank is taken from a blank with eight. No cell was tested for whether bonds still join the silica to the hafnia.", "check_against_measurements": "At this dose the method failed its check. With La, Al and Y, mean shifts from the blank were 0.37 V off, where predicting no shift gives 0.29, though the three came out in the measured order. From the stack with no layer, which wasn't the check's zero, they were 0.20 V off. The measured values were interpolated or scaled from other doses, and the other elements and quantities are unchecked at this one. No measured shift was compared for Ca. No measured shift was compared for Ce.", "limits": "There is no silicon channel, gate metal or fixed charge, and the layer was put at the interface by hand. The potentials have no explicit long-range electrostatics. PET-MAD's energies favour large dipoles more than r²SCAN's do, so it probably exaggerates differences between layers. The slab's free faces can set its gap. The melt's height is fixed by an assumed volume for each oxide, which the added thickness mostly repeats.", "note": "This is one small glass. Its step scatters from glass to glass by 0.6 to 1.2 V, depending on the layer, so only the mean of many is a prediction. A state's shares are as the DFT code divides it among the atoms, and another division would give other shares.", "zero_of_the_shifts": "The blank only adds HfO₂ to HfO₂, which should shift nothing, yet its vacuum step lies 0.41 ± 0.05 V from that of the stack with no layer, for an unknown cause. So the zero of these shifts is unsure by about that much, and those from the blank were mostly more negative than the measured ones.", "threshold_shift_of_all_cells_V": {"mean": -0.842, "standard_error": 0.06, "cells": 122, "mean_from_the_stack_with_no_layer": -0.416}, "r2SCAN": {"vacuum_step_hafnia_less_silica_eV": 1.143, "slab_gap_eV": 1.006, "highest_filled_state_shares": {"Si": 0.0, "O": 0.93, "Hf": 0.06, "Ca": 0.0, "Ce": 0.01}, "lowest_empty_state_shares": {"Si": 0.0, "O": 0.04, "Hf": 0.0, "Ca": 0.0, "Ce": 0.96}, "threshold_shift_V": -1.882, "largest_force_left_eV_per_angstrom": 0.067, "dopants": {"Ca": {"effective_coordination_number": 5.23, "oxygen_bond_angstrom": 2.355, "share_of_its_oxygens_on_Si": 0.5, "share_of_its_oxygens_on_Hf": 0.54}, "Ce": {"effective_coordination_number": 5.69, "oxygen_bond_angstrom": 2.265, "share_of_its_oxygens_on_Si": 0.42, "share_of_its_oxygens_on_Hf": 0.58}}, "Si_O_Si_bridges": 37, "oxygens_on_one_Si": 22, "O_O_bonds": 0}, "structure_from_the_learned_potentials": {"cell_angstrom": [10.5, 10.5, 31.0], "elements": "Si O O Si Si Si Si O O Si Si O Si O O O O O O Si O O Si O O O O Si O Si O Si O O O O O O Si O O O Si O Si O Si Si O Si O Si Si O O Si O O O O O O O Si O Si O O O O O O O O O O Hf O O O O O O Hf Hf O Hf Hf Hf Hf O Hf O O Hf Hf Hf O O O O O O Hf Hf O O O O O O O Hf O O Hf O O O O O Hf O Hf O O O O O O O Hf O Hf O Hf Hf O O O Hf O Hf Hf O O O O O O O Ca Ce Ca O O Ce O O O Ce Ca Ca Ca O O Ce Ce O Ce O O O Ca", "tags": "111001111100101010001101100110101000101010111000011100101001101101110101111211211211111112111211211121221121112122111221211122121221121121112211111111111111111111111111111111", "positions_angstrom": [[9.168, 8.301, 15.147], [4.424, 4.756, 10.432], [3.999, 7.15, 11.649], [3.596, 3.694, 6.473], [5.059, 10.08, 8.293], [8.978, 4.579, 11.525], [2.897, 1.541, 11.765], [9.533, 0.056, 12.178], [9.992, 9.661, 14.813], [3.426, 5.638, 11.354], [6.963, 6.134, 8.06], [6.933, 4.547, 8.351], [9.706, 9.609, 10.891], [4.485, 0.013, 5.083], [7.691, 2.798, 15.475], [4.47, 0.942, 7.597], [0.424, 8.568, 11.063], [0.477, 1.61, 7.74], [4.698, 9.013, 7.145], [1.615, 8.083, 6.932], [1.965, 2.496, 12.724], [10.38, 5.93, 9.138], [4.222, 6.594, 6.426], [0.057, 4.326, 11.201], [8.121, 3.605, 10.542], [10.227, 4.294, 7.082], [6.672, 10.283, 8.46], [5.232, 7.648, 12.683], [1.612, 8.774, 16.677], [5.058, 1.201, 6.08], [10.46, 1.989, 16.014], [3.952, 9.093, 5.682], [9.934, 10.491, 9.529], [4.401, 7.62, 5.145], [2.312, 8.982, 5.723], [0.42, 6.954, 6.86], [6.665, 1.376, 13.613], [8.428, 6.353, 7.358], [4.314, 3.353, 9.589], [5.656, 6.439, 7.168], [1.523, 7.188, 14.495], [4.059, 3.789, 8.021], [2.449, 8.12, 15.427], [3.306, 2.351, 10.359], [7.239, 3.263, 9.261], [4.502, 2.638, 5.629], [7.608, 0.792, 7.561], [0.862, 3.185, 7.557], [8.03, 2.126, 8.432], [7.672, 7.294, 10.786], [3.654, 7.446, 16.263], [0.868, 4.965, 9.971], [9.959, 5.845, 7.599], [2.048, 3.235, 6.457], [8.262, 8.786, 10.708], [10.395, 0.1, 7.994], [6.875, 7.012, 9.401], [1.39, 3.783, 8.984], [3.802, 5.15, 5.825], [4.505, 9.797, 9.748], [5.305, 9.232, 12.811], [8.996, 0.065, 7.132], [9.75, 1.303, 18.588], [6.307, 2.599, 14.654], [0.916, 9.347, 7.733], [2.126, 3.853, 13.592], [5.8, 2.63, 9.738], [8.531, 4.287, 13.019], [6.688, 1.162, 6.245], [2.094, 5.915, 10.452], [2.917, 7.122, 7.341], [8.717, 6.126, 11.112], [3.918, 2.719, 21.524], [6.65, 5.412, 19.286], [9.308, 2.483, 21.052], [6.753, 0.311, 25.917], [8.518, 8.247, 20.039], [1.678, 3.214, 18.783], [8.683, 6.087, 24.277], [4.007, 1.698, 18.824], [7.309, 2.229, 18.475], [9.947, 4.047, 23.536], [6.452, 5.804, 16.36], [8.205, 1.248, 19.981], [0.234, 4.546, 19.696], [1.175, 8.402, 21.512], [0.813, 9.852, 20.153], [5.883, 5.818, 21.125], [0.086, 2.445, 22.535], [5.281, 5.887, 24.787], [7.319, 9.906, 19.376], [5.682, 2.372, 22.727], [10.064, 9.062, 18.731], [3.593, 9.478, 24.745], [2.505, 2.014, 20.17], [10.3, 5.96, 22.959], [7.62, 7.665, 23.571], [1.795, 0.491, 18.844], [4.452, 8.299, 19.869], [2.93, 3.776, 15.005], [6.665, 4.888, 25.761], [1.415, 3.568, 21.267], [0.385, 7.588, 24.041], [5.513, 9.93, 24.727], [2.853, 7.316, 20.715], [6.86, 7.929, 21.363], [7.427, 2.754, 23.827], [6.279, 6.171, 23.081], [1.2, 5.74, 16.898], [3.692, 7.819, 22.493], [2.005, 2.55, 23.662], [3.911, 5.523, 21.075], [2.757, 0.622, 23.49], [6.079, 7.958, 24.897], [9.798, 5.246, 21.221], [7.148, 9.476, 17.184], [6.257, 3.972, 21.524], [6.398, 0.343, 23.11], [4.639, 4.174, 23.764], [3.718, 0.117, 21.772], [3.526, 6.619, 25.289], [2.95, 4.126, 22.703], [4.297, 4.216, 17.436], [0.733, 7.303, 18.088], [8.562, 9.344, 24.188], [9.906, 0.879, 23.632], [9.528, 6.598, 19.062], [8.918, 2.474, 25.866], [2.779, 0.687, 16.162], [1.854, 5.713, 23.254], [4.473, 1.365, 24.313], [8.786, 2.551, 17.155], [9.244, 4.167, 18.302], [8.195, 1.003, 24.748], [9.319, 7.106, 14.035], [10.222, 9.296, 23.006], [8.319, 4.13, 24.962], [9.172, 7.63, 22.108], [1.271, 0.899, 21.515], [6.344, 1.434, 20.911], [2.476, 7.746, 24.045], [1.472, 9.677, 23.793], [7.949, 5.832, 17.823], [0.166, 5.82, 15.227], [5.854, 4.089, 14.167], [5.351, 9.879, 16.602], [2.915, 9.24, 14.348], [6.633, 7.12, 12.02], [5.072, 2.049, 15.572], [5.213, 6.762, 14.017], [8.865, 5.165, 15.94], [2.546, 8.818, 10.333], [4.574, 0.143, 14.615], [3.528, 9.656, 17.949], [9.378, 9.976, 21.049], [1.554, 6.052, 19.608], [2.976, 2.565, 16.992], [9.819, 7.586, 16.465], [8.4, 0.378, 16.612], [4.258, 1.298, 12.602], [5.483, 9.766, 21.054], [8.944, 1.179, 14.062], [5.573, 3.23, 19.376], [0.962, 9.406, 13.084], [7.478, 7.765, 18.246], [2.16, 0.155, 11.502], [0.251, 0.14, 16.937], [7.415, 5.685, 14.309], [2.047, 8.451, 19.173], [4.382, 5.47, 15.765], [0.678, 4.414, 13.955], [3.034, 4.911, 12.716], [7.59, 8.498, 15.423], [5.962, 0.403, 11.419]]}, "structure_after_r2SCAN": {"cell_angstrom": [10.5, 10.5, 31.0], "elements": "Si O O Si Si Si Si O O Si Si O Si O O O O O O Si O O Si O O O O Si O Si O Si O O O O O O Si O O O Si O Si O Si Si O Si O Si Si O O Si O O O O O O O Si O Si O O O O O O O O O O Hf O O O O O O Hf Hf O Hf Hf Hf Hf O Hf O O Hf Hf Hf O O O O O O Hf Hf O O O O O O O Hf O O Hf O O O O O Hf O Hf O O O O O O O Hf O Hf O Hf Hf O O O Hf O Hf Hf O O O O O O O Ca Ce Ca O O Ce O O O Ce Ca Ca Ca O O Ce Ce O Ce O O O Ca", "tags": "111001111100101010001101100110101000101010111000011100101001101101110101111211211211111112111211211121221121112122111221211122121221121121112211111111111111111111111111111111", "positions_angstrom": [[9.116, 8.343, 15.226], [4.462, 4.807, 10.401], [4.024, 7.175, 11.658], [3.596, 3.694, 6.473], [5.059, 10.08, 8.293], [9.012, 4.56, 11.511], [2.903, 1.592, 11.8], [9.448, 0.057, 12.18], [10.011, 9.662, 14.898], [3.459, 5.664, 11.342], [6.963, 6.134, 8.06], [6.933, 4.547, 8.351], [9.679, 9.621, 10.891], [4.485, 0.013, 5.083], [7.631, 2.984, 15.395], [4.47, 0.942, 7.597], [0.415, 8.606, 11.082], [0.477, 1.61, 7.74], [4.698, 9.013, 7.145], [1.615, 8.083, 6.932], [2.05, 2.541, 12.835], [10.389, 5.928, 9.136], [4.222, 6.594, 6.426], [0.088, 4.321, 11.194], [8.148, 3.605, 10.518], [10.227, 4.294, 7.082], [6.672, 10.283, 8.46], [5.268, 7.646, 12.7], [1.528, 8.877, 16.662], [5.058, 1.201, 6.08], [10.478, 2.187, 15.882], [3.952, 9.093, 5.682], [9.924, 10.497, 9.526], [4.401, 7.62, 5.145], [2.312, 8.982, 5.723], [0.42, 6.954, 6.86], [6.615, 1.39, 13.659], [8.428, 6.353, 7.358], [4.323, 3.383, 9.597], [5.656, 6.439, 7.168], [1.518, 7.303, 14.466], [4.059, 3.789, 8.021], [2.385, 8.274, 15.413], [3.3, 2.425, 10.401], [7.241, 3.265, 9.257], [4.502, 2.638, 5.629], [7.608, 0.792, 7.561], [0.862, 3.185, 7.557], [8.03, 2.126, 8.432], [7.685, 7.273, 10.788], [3.684, 7.711, 16.197], [0.889, 4.973, 9.968], [9.959, 5.845, 7.599], [2.048, 3.235, 6.457], [8.266, 8.767, 10.681], [10.395, 0.1, 7.994], [6.878, 6.998, 9.406], [1.39, 3.783, 8.984], [3.802, 5.15, 5.825], [4.501, 9.808, 9.748], [5.305, 9.23, 12.847], [8.996, 0.065, 7.132], [9.863, 1.643, 18.469], [6.244, 2.659, 14.632], [0.916, 9.347, 7.733], [2.201, 3.938, 13.648], [5.8, 2.642, 9.737], [8.58, 4.209, 12.997], [6.688, 1.162, 6.245], [2.116, 5.924, 10.449], [2.917, 7.122, 7.341], [8.732, 6.11, 11.126], [4.05, 2.992, 21.53], [6.749, 5.7, 19.281], [9.559, 2.805, 20.921], [6.83, 0.586, 25.912], [8.566, 8.548, 20.036], [1.846, 3.356, 18.799], [8.76, 6.362, 24.272], [4.177, 1.862, 18.882], [7.442, 2.592, 18.417], [10.024, 4.322, 23.53], [6.599, 5.91, 16.334], [8.342, 1.592, 19.903], [0.34, 4.624, 19.77], [1.233, 8.627, 21.506], [0.888, 10.074, 20.148], [5.959, 6.113, 21.124], [0.194, 2.718, 22.566], [5.357, 6.162, 24.781], [7.408, 10.253, 19.336], [5.777, 2.661, 22.741], [10.132, 9.349, 18.673], [3.67, 9.754, 24.74], [2.662, 2.18, 20.24], [10.376, 6.244, 22.967], [7.696, 7.94, 23.565], [1.919, 0.685, 18.867], [4.489, 8.583, 19.876], [2.979, 3.942, 15.078], [6.742, 5.164, 25.755], [1.569, 3.755, 21.282], [0.462, 7.863, 24.036], [5.59, 10.205, 24.721], [2.898, 7.532, 20.707], [6.898, 8.258, 21.32], [7.504, 3.029, 23.822], [6.349, 6.47, 23.064], [1.312, 5.95, 16.873], [3.74, 8.067, 22.469], [2.082, 2.826, 23.656], [3.992, 5.772, 21.066], [2.834, 0.897, 23.484], [6.155, 8.233, 24.892], [9.971, 5.515, 21.218], [7.192, 9.768, 17.204], [6.351, 4.282, 21.528], [6.475, 0.618, 23.104], [4.716, 4.449, 23.758], [3.797, 0.427, 21.723], [3.603, 6.894, 25.283], [3.043, 4.414, 22.696], [4.41, 4.425, 17.458], [0.74, 7.455, 18.13], [8.638, 9.62, 24.183], [9.982, 1.154, 23.627], [9.535, 6.931, 19.157], [8.994, 2.75, 25.861], [2.772, 0.792, 16.195], [1.93, 5.988, 23.249], [4.55, 1.64, 24.308], [8.893, 2.932, 17.033], [9.368, 4.464, 18.358], [8.272, 1.278, 24.742], [9.238, 7.11, 14.14], [10.299, 9.576, 23.012], [8.396, 4.405, 24.956], [9.222, 7.913, 22.104], [1.354, 1.114, 21.536], [6.535, 1.752, 20.915], [2.553, 8.021, 24.039], [1.548, 9.952, 23.788], [8.064, 6.108, 17.859], [0.219, 5.894, 15.255], [5.784, 4.122, 14.082], [5.372, 10.081, 16.636], [2.805, 9.421, 14.332], [6.645, 7.121, 12.01], [5.042, 2.128, 15.584], [5.252, 6.779, 14.04], [9.016, 4.995, 15.991], [2.567, 8.869, 10.43], [4.552, 0.18, 14.645], [3.551, 9.737, 17.935], [9.467, 10.272, 21.008], [1.604, 6.217, 19.596], [3.12, 2.674, 17.069], [9.678, 7.528, 16.552], [8.437, 0.658, 16.562], [4.277, 1.268, 12.582], [5.577, 10.106, 20.971], [8.873, 1.178, 14.138], [5.687, 3.512, 19.4], [0.882, 9.478, 13.097], [7.5, 8.05, 18.248], [2.106, 0.245, 11.509], [0.306, 0.388, 16.927], [7.475, 5.507, 14.365], [2.063, 8.624, 19.156], [4.405, 5.672, 15.835], [0.755, 4.545, 13.937], [3.107, 4.929, 12.702], [7.586, 8.752, 15.471], [5.988, 0.372, 11.46]]}, "run_times": ["melt and quench of 2 cells with the learned potential PET-MAD, 64 runs (174 atoms): 2,897 to 6,172 s each on 4 vCPUs (AMD EPYC, Intel Xeon).", "r²SCAN relaxation, 128 runs (174 atoms): 492 to 6,508 s each on 16 vCPUs (AMD EPYC, Intel Xeon).", "HSE06 single point, 3 runs (174 atoms): 1,021 to 1,399 s each on 16 vCPUs (Intel Xeon)."]}